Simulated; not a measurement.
{"property": "cleavage", "host": "ZrSi2", "host_structure": "C49", "plane": "(0 1 0)", "series": ["The cleavage of C49 ZrSi2", "The cleavage of C49 crystals on (0 1 0)"], "definition": "The work of separation is the energy to part the crystal at a cut, per unit area, and so is the sum of the two new faces' energies. The rigid one moves the two sides apart with no atom relaxed, and the traction is its slope with the opening. The rigid values are those of the cut that is given, which of those that were tried is the weakest rigidly, without spin. The relaxed ones are those of the slab's own cut, which relaxes lower, and to which any reconstruction, or start that names no cut, belongs. The lowest work also counts any wider cell that was searched. Griffith's toughness is the stress intensity at which a sharp mode-I crack on this plane releases the lowest work, by anisotropic elasticity in plane strain. It is given as a range over the directions of the crack's front. It leaves out lattice trapping and plastic flow, so a ductile metal's real toughness is far higher. The z axis is the plane's normal, so a slab's upper face is (0 1 0).", "method": "r²SCAN in VASP 6.6.1 (a patched build), on 18 atoms that are 22.3 Å thick, in a cell of 3.67 × 3.69 Å, with about 12.5 Å of vacuum once they're apart. The learned potential PET-MAD ranked 6 cuts of the plane's own cell, and searched the lowest for other forms, in 128 relaxations from shakes and bursts of heat. It searched 3 doubled cells likewise, for reconstructions and stepped cuts, in 930 more. r²SCAN then relaxed the starts that are listed, and every value and structure here is DFT's. No atom was added or removed, and a reconstruction of a longer period would be missed. Proposed forms in which a layer peels off were left out, since in a metastable crystal they begin another phase. So were clean faces on which the search's heat or hard shakes had put an atom on another element's site, or sunk one metal below another, which takes diffusion. The slab's middle, with 4 of its atoms, was held as in the crystal. The rest was relaxed on 36 k-points, and the energy is on 108 k-points, with Methfessel–Paxton smearing of 0.2 eV and, where its faces differ, a dipole correction. A relaxation had that only if the slab has a gap and its two vacuum levels differ by over 1 eV. The closed cell has the same points in the plane, and its cut was opened by lengthening its third vector, with fewer points along that as it opens, which can move the curve's tail by up to 3% of the work. All values are from plane waves to 600 eV and the PAW datasets Zr_sv_GW and Si. Stresses were corrected for the basis's Pulay stress. Moments, parallel on each face, were tried on any d elements among the atoms that lose bonds. A magnetic state is given if it's over 4 meV lower, so where moments are just setting in, a traction can be too high by a few per cent of the peak. PBEsol, RPBE and r²SCAN+rVV10 repeated the key energies, and the traction at r²SCAN's peak, as single points on its structures, strained to their own lattices, but for r²SCAN+rVV10, which is on r²SCAN's. The other functionals had the starting moments of r²SCAN's magnetic states, and tried no others. Bader's charges are from critic2. Neighbours are listed out to 3.17 Å, or to 1.22 times the nearest one's distance if that is more, and gaps are those on the k-mesh. There is no spin–orbit coupling, zero-point motion or temperature.", "known_errors": "The main method missed its check against published measurements, most of them taken from abstracts or at second hand: Griffith's toughness was off by 64% (1.3 MPa√m) at the median of 12 measured planes of metallic crystals, and too low in 9, as plastic flow adds to the real one, and the order was right in 60% of the pairs whose measurements differ by over 30%. The plane of lowest toughness was one that is seen to cleave most readily in 36 of 47 crystals. In a sample of planes, a finer k-mesh or a thicker slab moved the work by under 1%, but by 3% where a face reconstructs deeply. Single points in a second code, our DFT code, on the same structures gave most works within 2%, and all within about 4%. With dispersion a slab still attracts its images: twice the vacuum raised such functionals' works by up to 0.013 J/m², which is 3% of a layered crystal's. A harder search of the wider cells was then added wherever a wider form competes, except in metallic elements, but such a plane may have a still lower one. The traction is that of the cut of the lowest rigid work, and on the learned potential another cut's peak is over 10% lower in 4% of planes.", "rigid_work_of_separation_J_per_m2": {"r2SCAN": 3.91, "PBEsol": 4.09, "RPBE": 3.38, "r2SCAN+rVV10": 4.34}, "relaxed_work_of_separation_J_per_m2": {"r2SCAN": 3.55, "PBEsol": 4.0, "RPBE": 3.15, "r2SCAN+rVV10": 3.99}, "relaxed_work_of_separation_in_a_wider_cell_J_per_m2": {"r2SCAN": 3.12, "PBEsol": 3.56, "RPBE": 2.73, "r2SCAN+rVV10": 3.57}, "agreement_on_the_lowest_work": "The methods span 0.84 J/m², or 26% of their mean size.", "peak_traction_GPa": {"r2SCAN": 29.2, "PBEsol": 29.9, "RPBE": 26.5, "r2SCAN+rVV10": 30.0}, "agreement_on_the_traction": "The methods span 3.5 GPa, or 12% of their mean size.", "opening_at_the_peak_r2SCAN_ang": 0.6, "Griffith_toughness_r2SCAN_MPa_sqrt_m": [0.8, 0.81], "stiffness_along_the_normal_r2SCAN_GPa": 188, "cut": {"bonds_broken_in_the_cell": "2 Si–Si of 2.39 Å, 4 Zr–Si of 2.98 Å", "outermost_atoms": "1 Si on both faces", "gap_between_its_atomic_planes_ang": 1.53, "bonds_broken_per_nm2": 44.4, "rigid_work_per_broken_bond_r2SCAN_eV": 0.55}, "perfect_crystal_r2SCAN": {"space_group": "Cmcm (63)", "conventional_cell_to_which_the_indices_refer": {"a_ang": 3.686, "b_ang": 14.869, "c_ang": 3.666}, "atoms": [{"element": "Si", "neighbours_ang": "2 Si at 2.390, 4 Zr at 2.723, 2 Zr at 2.981", "bader_charge_e": -0.85}, {"element": "Zr", "neighbours_ang": "4 Si at 2.723, 4 Si at 2.822, 2 Si at 2.981", "bader_charge_e": 1.4}, {"element": "Si", "neighbours_ang": "4 Si at 2.600, 4 Zr at 2.822", "bader_charge_e": -0.55}]}, "rigid_opening_r2SCAN": {"columns": ["opening_ang", "energy_J_per_m2", "traction_GPa"], "rows": ["0 | 0.0 | -0.18", "0.15 | 0.108 | 13.9", "0.3 | 0.391 | 23.1", "0.45 | 0.779 | 27.9", "0.6 | 1.21 | 29.2", "0.8 | 1.783 | 27.7", "1.05 | 2.418 | 23.3", "1.4 | 3.089 | 14.6", "1.9 | 3.558 | 5.66", "2.6 | 3.788 | 1.81", "3.6 | 3.877 | 0.45", "apart | 3.911 | –"]}, "starts_on_the_coarser_mesh_r2SCAN": [{"start": "the rigid cut", "work_J_per_m2": 6.72}, {"start": "the rigid cut", "cut": {"bonds_broken_in_the_cell": "2 Si–Si of 2.39 Å, 4 Zr–Si of 2.98 Å", "outermost_atoms": "1 Si on both faces", "gap_between_its_atomic_planes_ang": 1.53}, "work_J_per_m2": 3.71}, {"start": "the rigid cut", "cut": {"bonds_broken_in_the_cell": "4 Zr–Si of 2.82 Å", "outermost_atoms": "1 Zr on the upper face and 2 Si on the lower", "gap_between_its_atomic_planes_ang": 2.14}, "work_J_per_m2": 4.28}, {"start": "the potential's lowest", "work_J_per_m2": 3.55, "ended": "as the one given"}, {"start": "a shake of the best", "work_J_per_m2": 3.55}, {"start": "the potential's lowest", "cells": 2, "cut": "another, which is stepped", "work_J_per_m2": 3.22}, {"start": "the potential's lowest", "cells": 2, "cut": "another, which is stepped", "work_J_per_m2": 3.12, "ended": "as the one given"}], "relaxed_slab_r2SCAN": {"its_own_cut": {"bonds_broken_in_the_cell": "4 Si–Si of 2.60 Å, 4 Zr–Si of 2.82 Å", "outermost_atoms": "1 Si on both faces", "shape": "it shares one atomic plane's atoms between the sides"}, "work_function_eV": 4.55, "outermost_atoms_of_either_face": [{"element": "Si", "depth_ang": 0.0, "moved_outwards_ang": -0.73, "moved_sideways_ang": 1.84, "neighbours_ang": "1 Si at 2.297, 4 Zr at 2.934", "bader_charge_e": -0.42}, {"element": "Zr", "depth_ang": 1.36, "moved_outwards_ang": 0.06, "moved_sideways_ang": 0.0, "neighbours_ang": "4 Si at 2.763, 4 Si at 2.934, 2 Si at 3.010", "bader_charge_e": 1.49}, {"element": "Si", "depth_ang": 2.3, "moved_outwards_ang": -0.07, "moved_sideways_ang": 0.0, "neighbours_ang": "1 Si at 2.297, 2 Si at 2.333, 4 Zr at 2.763, 2 Zr at 2.921", "bader_charge_e": -1.08}], "structure": {"cell_ang": [[3.666, 0.0, 0.0], [0.0, 3.686, 0.0], [0.0, 0.0, 34.8]], "atoms_ang": ["Si -0.917 0.000 6.977", "Si -2.750 1.843 13.689", "Zr -2.750 -1.843 8.337", "Si -0.917 0.000 9.274", "Si -2.750 0.000 10.717", "Zr -0.917 1.843 11.540", "Si -0.917 0.000 13.678", "Si -2.750 3.686 21.130", "Zr -2.750 0.000 15.828", "Si -0.917 1.843 16.637", "Si -2.750 1.843 18.171", "Zr -0.917 3.686 18.979", "Si -0.917 1.843 21.119", "Si -2.750 3.686 27.830", "Zr -2.750 1.843 23.268", "Si -0.917 3.686 24.091", "Si -2.750 3.686 25.533", "Zr -0.917 5.530 26.470"]}}, "slab_in_the_wider_cell_r2SCAN": {"cell": "3.67 × 7.37 Å", "sort": "a stepped cut, which shares the atoms otherwise between the sides", "work_function_eV": {"upper_face": 4.47, "lower_face": 4.86}, "outermost_atoms_of_the_upper_face": [{"element": "Si", "depth_ang": 0.0, "neighbours_ang": "1 Si at 2.309, 4 Zr at 2.880", "bader_charge_e": -0.64}, {"element": "Zr", "depth_ang": 1.4, "neighbours_ang": "2 Si at 2.679, 2 Si at 2.718, 1 Si at 2.848, 2 Si at 2.880, 1 Si at 2.916", "bader_charge_e": 1.41}, {"element": "Si", "depth_ang": 1.84, "neighbours_ang": "2 Si at 2.452, 4 Zr at 2.719", "bader_charge_e": -0.93}, {"element": "Si", "depth_ang": 2.31, "neighbours_ang": "1 Si at 2.309, 2 Si at 2.329, 4 Zr at 2.679, 2 Zr at 2.854", "bader_charge_e": -1.16}], "outermost_atoms_of_the_lower_face": [{"element": "Si", "depth_ang": 0.0, "neighbours_ang": "1 Si at 2.295, 2 Si at 2.326, 2 Zr at 2.935, 1 Si at 3.170", "bader_charge_e": -0.44}, {"element": "Si", "depth_ang": 0.08, "neighbours_ang": "2 Si at 2.326, 1 Zr at 2.801, 1 Zr at 2.839", "bader_charge_e": -0.11}, {"element": "Si", "depth_ang": 0.67, "neighbours_ang": "1 Si at 2.295, 1 Si at 2.428, 2 Zr at 2.857, 2 Zr at 3.073", "bader_charge_e": -0.48}, {"element": "Zr", "depth_ang": 2.05, "neighbours_ang": "2 Si at 2.711, 2 Si at 2.745, 1 Si at 2.839, 2 Si at 2.857, 1 Si at 2.948, 1 Si at 3.089", "bader_charge_e": 1.44}, {"element": "Zr", "depth_ang": 2.27, "neighbours_ang": "2 Si at 2.697, 2 Si at 2.711, 1 Si at 2.801, 1 Si at 2.829, 1 Si at 2.918, 2 Si at 2.935, 2 Si at 3.073", "bader_charge_e": 1.41}], "structure": {"cell_ang": [[3.666, 0.0, 0.0], [0.0, 7.373, 0.0], [0.0, 0.0, 34.8]], "atoms_ang": ["Si -0.917 -1.585 6.219", "Si -0.917 3.697 13.678", "Si -2.750 -0.156 6.302", "Si -0.917 3.592 6.887", "Zr -2.750 -1.906 8.489", "Zr -2.750 1.892 8.269", "Si -0.917 0.016 8.955", "Si -0.917 3.648 9.314", "Si -2.750 0.028 10.553", "Si -2.750 3.674 10.792", "Zr -0.917 1.816 11.528", "Zr -0.917 5.551 11.538", "Si -0.917 0.000 13.676", "Si -0.917 5.522 21.142", "Si -2.750 1.838 13.677", "Si -2.750 5.534 13.674", "Zr -2.750 0.000 15.829", "Zr -2.750 3.686 15.829", "Si -0.917 1.843 16.638", "Si -0.917 5.530 16.638", "Si -2.750 1.843 18.171", "Si -2.750 5.530 18.171", "Zr -0.917 3.686 18.980", "Zr -0.917 7.373 18.980", "Si -0.917 1.848 21.142", "Si -2.750 7.367 27.747", "Si -2.750 3.683 21.125", "Si -2.750 7.370 21.132", "Zr -2.750 1.872 23.287", "Zr -2.750 5.493 23.287", "Si -0.917 3.682 24.282", "Si -0.917 7.368 24.002", "Si -2.750 3.681 25.910", "Si -2.750 7.368 25.438", "Zr -0.917 5.640 26.350", "Zr -0.917 9.096 26.351"]}}, "run_times": ["r²SCAN relaxation of the crystal, in VASP (6 atoms): 765 s on 32 vCPUs (AMD EPYC).", "a search of cuts and their faces on the learned potential PET-MAD (18 atoms): 301 s on 16 vCPUs (AMD EPYC).", "r²SCAN relaxation of a slab, in VASP, 4 runs (18 atoms): 360 to 1,154 s each on 16 vCPUs (AMD EPYC).", "r²SCAN trial of moments, in VASP, 2 runs (18 atoms): 490 to 653 s each on 16 vCPUs (AMD EPYC, Intel Xeon).", "r²SCAN relaxation of a slab, from a shake, in VASP (18 atoms): 557 s on 16 vCPUs (AMD EPYC).", "r²SCAN single point of a slab, in VASP, 5 runs (18 atoms): 176 to 992 s each on 16 vCPUs (AMD EPYC).", "r²SCAN single point of the closed cell, in VASP (18 atoms): 356 s on 16 vCPUs (AMD EPYC).", "r²SCAN single point of a partly opened cut, in VASP, 10 runs (18 atoms): 233 to 432 s each on 16 vCPUs (AMD EPYC, Intel Xeon).", "PBEsol relaxation of the crystal, in VASP (6 atoms): 126 s on 32 vCPUs (AMD EPYC).", "PBEsol single point of the closed cell, in VASP (18 atoms): 175 s on 16 vCPUs (AMD EPYC).", "PBEsol single point of a slab, in VASP, 2 runs (18 atoms): 283 to 292 s each on 16 vCPUs (AMD EPYC, Intel Xeon).", "PBEsol single point of a partly opened cut, in VASP (18 atoms): 237 s on 16 vCPUs (AMD EPYC).", "RPBE relaxation of the crystal, in VASP (6 atoms): 206 s on 32 vCPUs (AMD EPYC).", "RPBE single point of the closed cell, in VASP (18 atoms): 181 s on 16 vCPUs (AMD EPYC).", "RPBE single point of a slab, in VASP, 2 runs (18 atoms): 209 to 288 s each on 16 vCPUs (AMD EPYC).", "RPBE single point of a partly opened cut, in VASP (18 atoms): 267 s on 16 vCPUs (AMD EPYC).", "r²SCAN+rVV10 single point of the closed cell, in VASP (18 atoms): 434 s on 16 vCPUs (AMD EPYC).", "r²SCAN+rVV10 single point of a slab, in VASP, 2 runs (18 atoms): 499 to 573 s each on 16 vCPUs (AMD EPYC).", "r²SCAN+rVV10 single point of a partly opened cut, in VASP (18 atoms): 433 s on 16 vCPUs (AMD EPYC).", "a search of faces in a wider cell on the learned potential PET-MAD, 6 runs (36 atoms): 211 to 1,108 s each on 16 vCPUs (AMD EPYC, Intel Xeon).", "r²SCAN relaxation of a slab, in VASP, 4 runs (36 atoms): 477 to 1,776 s each on 32 vCPUs (AMD EPYC, Intel Xeon).", "r²SCAN trial of moments, in VASP, 2 runs (36 atoms): 1,279 to 1,472 s each on 32 vCPUs (AMD EPYC).", "r²SCAN single point of a slab, in VASP, 2 runs (36 atoms): 698 to 1,142 s each on 32 vCPUs (AMD EPYC).", "PBEsol single point of a slab, in VASP, 2 runs (36 atoms): 532 to 581 s each on 32 vCPUs (AMD EPYC, Intel Xeon).", "RPBE single point of a slab, in VASP, 2 runs (36 atoms): 452 to 601 s each on 32 vCPUs (AMD EPYC).", "r²SCAN+rVV10 single point of a slab, in VASP, 2 runs (36 atoms): 1,199 to 1,452 s each on 32 vCPUs (AMD EPYC).", "r²SCAN phonons and stiffness of the unstrained crystal, in VASP (36 atoms): 3,311 s on 32 vCPUs (AMD EPYC)."]}